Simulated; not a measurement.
{"formula": "TiAu2", "space_group": "I4/mmm", "property": "relaxed structure and ground state", "method": {"name": "r²SCAN+D3", "program": "dft", "in_general": "The crystal is relaxed with density functional theory in a plane-wave PAW code, using r²SCAN+D3, with spin. That is r²SCAN, a meta-GGA functional, with the D3(BJ) correction for dispersion forces. DFT starts from a learned potential's guess (PET-MAD or PET-OMat) where that lies near the starting structure, and from the starting structure too where the guess goes far. A few collinear magnetic orders are tried wherever a moment survives, and the relaxation keeps the starting symmetry unless such an order lowers it. All this is at 0 K, for perfectly ordered crystals, without zero-point energy, spin–orbit coupling or a Hubbard U. D3 adds an attraction between pairs of atoms, whose strength goes by their elements and their numbers of neighbours. It is used with Becke–Johnson damping and without its three-body term. D4 has one, but its pair terms differ too, since they depend on charges and have other fitted numbers. In the binding between layers, chains or molecules, that difference outweighed the triples in about half of 38 crystals that we compared. For some elements the pairs' strength can change abruptly with the number of neighbours, which put steps of up to 75 meV per atom in the energies of their measured crystals as we scaled the cells. Such steps turned up with Cr, Mn, Fe, Co, Ni, Ge, Mo, Tc, Ru, Pd, In, Sn, W, Re, Tl and Pb, though seldom with some of them."}, "structure": {"cell": {"a": 3.411, "c": 8.542}, "sites": [["Ti", "2a", 0, 0, 0], ["Au", "4e", 0, 0, 0.3356]], "relaxed_in": "r²SCAN+D3", "starting_structure": "a calculated one from the Materials Project", "before_relaxation": {"space_group": "I4/mmm", "cell": {"a": 3.437, "c": 8.579}, "sites": [["Ti", "2a", 0, 0, 0], ["Au", "4e", 0, 0, 0.3356]]}}, "values": {"volume_Å3_per_atom": 16.57, "density_g_per_cm3": 14.76, "formation_energy_eV_per_atom": -0.492, "band_gap_eV": 0.0, "magnetic_order": "antiferromagnetic", "net_spin_moment_μB_per_formula_unit": 0.0, "largest_atomic_spin_moment_μB": 0.62}, "notes_on_the_results": {"notes": ["Relaxed TiAu₂: space group I4/mmm, 3 atoms in the primitive cell, 16.57 Å³ per atom, 14.76 g/cm³", "Neighbours: Ti has 10 Au (8 at 2.79 and 2 at 2.87 Å) and 4 Ti at 3.41 Å. Au has 5 Ti (4 at 2.79 and 1 at 2.87 Å) and 5 Au (1 at 2.81 and 4 at 2.82 Å).", "Formation energy: −0.492 eV per atom, from ω-Ti (space group P6/mmm; r²SCAN+D3 puts this form 22 meV per atom lower than hcp Ti) and fcc Au (space group Fm-3m).", "Magnetism: antiferromagnetic, with no net moment. Spins are parallel out to 4.82 Å, and opposed in all of the Ti–Ti pairs at 4.91 Å and in none at 6.82 Å. The spins form alternating (001) layers, 4.3 Å apart. The moments within atomic spheres, whose radii are about 0.4 of each atom's shortest bond and so grow with it, are Ti ±0.62 μB.", "This is the lowest state found from six collinear starts. On the structure relaxed from parallel spins, rougher runs with fewer k-points give the states these energies in meV per Ti, by the share of Ti–Ti pairs that are opposed: this order (none at 3.41 Å and all at 4.91 Å), −17.4; parallel (0.4 μB on Ti), 0; half at 3.41 Å and half at 4.91 Å (0.5 μB on Ti), +16.2; half at 3.41 Å and 1/4 at 4.91 Å (0.5 μB on Ti), +21. With the full k-points, and relaxed only where that promised a gain, this state lies 17.2 meV per Ti below parallel spins. This order promised next to none, so its structure is the one to which the parallel start relaxed. The list leaves out the state without moments, which lies at +47.", "Band gap (r²SCAN+D3): none, so it is a metal. The density of states at the Fermi level, averaged over about 0.1 eV, is 0.41 per eV per atom."]}, "run_times": {"this_calculation": ["r²SCAN+D3 single point, 6 runs: from 3 s (3 atoms, 200 k-points, spin-polarised) to 8 s (6 atoms, 300 k-points, spin-polarised, light settings) on 4 vCPUs (AMD EPYC), summing to 29 s.", "r²SCAN+D3 single point, 2 runs (spin-polarised): 9 s (6 atoms, 2,250 k-points) and 15 s (12 atoms, 256 k-points, light settings) on 16 vCPUs.", "r²SCAN+D3 relaxation (3 atoms, 864 k-points, spin-polarised, 5 steps): 8 s on 4 vCPUs (AMD EPYC).", "r²SCAN+D3 relaxation, 2 runs (3 atoms, spin-polarised, 4 steps): 14 s (4,500 k-points) and 15 s (4,608 k-points) on 16 vCPUs.", "r²SCAN+D3 single point (6 atoms, 300 k-points, spin-polarised, light settings): 21 s on 4 vCPUs (AMD EPYC).", "r²SCAN+D3 single point with band energies (6 atoms, 2,250 k-points, bands at 205 k-points, spin-polarised): 12 s on 16 vCPUs (AMD EPYC).", "s-dftd3, D3 dispersion energies at several volumes (3 atoms): 1 s on 4 vCPUs (AMD EPYC).", "Together these used 21 vCPU-minutes."]}}